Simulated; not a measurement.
{"formula": "Na2SeO3", "space_group": "P2_1/c", "property": "relaxed structure and formation energy", "method": {"name": "r²SCAN", "program": "dft", "known_error": "On oxides and halides in our tests, it missed measured formation enthalpies by 0.07 eV per atom and volumes by 1% on average. Its competing phases and elements may have used any of our builds. Put on one zero, their energies agreed within 0.13 meV per atom in nine of ten, but about one magnetic run in fifty ended in another state."}, "notes": ["A learned potential took the relaxation's first steps, and DFT finished it. No distortion of lower symmetry was looked for, except any that an order of spins or orbitals brings, so the crystal may be unstable against one.", "The hull is built from a list of measured and predicted phases of these elements, in the same method. Most of those were relaxed by a learned potential and then loosely by DFT, which in a few left the potential's cell as it was.", "A label such as Na1 counts that element's sites, in the structure's order.", "The formation energy is relative to bcc Na, trigonal Se and O₂ molecules.", "Our list of phases has no other structure of this formula, so none was compared.", "The gap in r²SCAN is typically 20 to 30% too narrow, by our tests."], "structure": {"cell": {"a": 4.865, "b": 9.942, "c": 6.816, "beta": 91.17}, "sites": [["Na", "4e", 0.2395, 0.087, 0.1497], ["Na", "4e", 0.2576, 0.7468, 0.0884], ["Se", "4e", 0.2761, 0.0836, 0.6872], ["O", "4e", 0.2181, 0.21, 0.8526], ["O", "4e", 0.2531, 0.558, 0.3302], ["O", "4e", 0.3779, 0.5995, 0.837]], "relaxed_in": "r²SCAN", "before_relaxation": {"source": "a measured one from the Crystallography Open Database", "space_group": "P2_1/c", "cell": {"a": 4.909, "b": 10.007, "c": 6.853, "beta": 91.11}, "sites": [["Na", "4e", 0.2397, 0.0867, 0.1526], ["Na", "4e", 0.2569, 0.747, 0.0849], ["Se", "4e", 0.2762, 0.0843, 0.6876], ["O", "4e", 0.2152, 0.208, 0.8523], ["O", "4e", 0.2517, 0.5567, 0.3253], ["O", "4e", 0.3842, 0.6004, 0.8355]]}}, "values": {"formation_energy_eV_per_atom": -1.573, "energy_above_hull_meV_per_atom": 0, "cohesive_energy_eV_per_atom": 3.77, "band_gap_eV": 4.76, "gap_is_direct": false, "least_direct_gap_eV": 4.81, "density_g_per_cm3": 3.49, "volume_Å3_per_atom": 13.73, "magnetic_order": "none", "dimensions_of_bonding": 3, "is_polar": false, "nearest_neighbours_Å": {"Se–O": 1.7, "Na–O": 2.34}, "neighbours": {"Na1": "6 O at 2.34 to 2.61 Å", "Na2": "6 O at 2.34 to 2.62 Å [NaO₆ octahedron, uneven bonds, angles 63 to 120°]", "Se": "3 O (1 at 1.70 and 2 at 1.72 Å) [SeO₃ trigonal pyramid]", "O1": "1 Se at 1.72 Å and 4 Na at 2.37 to 2.61 Å", "O2": "1 Se at 1.72 Å and 5 Na at 2.42 to 2.62 Å", "O3": "1 Se at 1.70 Å and 3 Na (2 at 2.34 and 1 at 2.35 Å)"}, "shortest_distances_of_other_pairs_Å": {"Na–Na": 3.32}, "lowest_mixture_of_other_formulas": [{"formula": "Na2SeO4", "space_group": "Fddd", "share_of_atoms": 0.875, "formation_energy_eV_per_atom": -1.49, "structure_is_from": "the Materials Project"}, {"formula": "Na2Se", "space_group": "Fm-3m", "share_of_atoms": 0.125, "formation_energy_eV_per_atom": -1.266, "structure_is_from": "the Materials Project"}], "energy_above_that_mixture_meV_per_atom": -111}, "measured": ["Measured at an unlisted temperature: a = 4.909 Å, b = 10.007 Å, c = 6.853 Å and β = 91.11° (Wickleder, Acta Crystallographica E, 2002; COD 2201317). The relaxed volume is 2.1% smaller. In the measured cell, the relaxed fractional coordinates put every atom within 0.04 Å of its measured place.", "Measured: density 3.4 g/cm³ (monoclinic).", "Measured: formation enthalpy -958.6 kJ/mol (298 K).", "Measured: formation enthalpy -959 kJ/mol (298 K).", "Measured: formation enthalpy -959.62 kJ/mol (single crystal, 298.15 K, solution calorimetry).", "Measured: volume 14.03 Å³/atom (293 K, diffraction)."], "notes_on_the_results": {"notes": ["Through its 6 O, Na1 shares edges with 7 Na and 2 Se, and corners with 6 Na (Na–O–Na 145 to 165°) and 2 Se. Through its 6 O, Na2 shares edges with 7 Na and 1 Se, and corners with 4 Na (Na–O–Na 145 to 165°) and 4 Se. Through its 3 O, Se shares edges with 3 Na, and corners with 6 Na.", "The relaxed crystal is itself among the listed phases, one from the Materials Project, and the Materials Project or the COD lists a sample in its space group.", "No moments survive from a start with parallel spins.", "The band gap is indirect, from a point near k = (0.49, 0, 0.25) to the zone-boundary point k = (0.5, 0, 0). At their nearest, the two edges' k-points lie 0.23 Å⁻¹ apart. The least direct gap lies at a point near k = (0.49, 0, 0.17). Here k is in the reciprocal axes of the conventional cell."]}, "run_times": {"relaxation_and_ground_state": ["r²SCAN single point, 2 runs (24 atoms): 10 s (36 k-points, spin-polarised) and 10 s (120 k-points) on 16 vCPUs (AMD EPYC).", "r²SCAN relaxation (24 atoms, 36 k-points, 5 steps): 13 s on 16 vCPUs (AMD EPYC).", "r²SCAN single point with band energies, 3 runs (24 atoms, 36 k-points): from 7 s (bands at 25 k-points) to 10 s (bands at 93 k-points) on 16 vCPUs (AMD EPYC), summing to 25 s.", "r²SCAN single point with band energies (24 atoms, 36 k-points, bands at 10 k-points): 14 s on 4 vCPUs (AMD EPYC).", "Together these used 16 vCPU-minutes."]}}